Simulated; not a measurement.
{"series": "The ions of NiL (L neutral), in the gas", "what_changes": "the ligand L", "about": "These values are gathered from the members' own records, and the series may have further members that aren't given here. A pair of members is compared in the methods that have both. The methods disagree on it if two put it in opposite orders, each by more than any stated margin, and it's otherwise too close to tell if one is within that margin. Signs are counted likewise. A percentage is null where the mean size is within the margin. Agreement between methods doesn't show that they're right.", "quantities": [{"quantity": "the vertical ionisation energy, in eV", "methods_and_checks": ["Single points in PySCF, in a triple-zeta basis with diffuse functions (quadruple zeta for CCSD(T)), on ωB97X-D3(BJ) structures, with a shared spin–orbit shift and, unless the value is vertical, zero-point energy. A member may never have been made. The check that follows covers only the members that are marked as within it. On 24 measured vertical ionisation energies of transition metals' compounds (d⁰ and d¹⁰ halides and oxides, metallocenes and two carbonyls), ωB97M-V is off by a mean of 0.22 eV (2.3%), which passes the limit of 5% that was set beforehand, as do its trends."], "members": [{"member": "Ni(C2H4) (L = C2H4, ethylene)", "note": "ωB97M-V is 0.40 eV from CCSD(T) for this value, so the main value is unsure. CCSD(T) is unsure, since its triples move it by 0.61 eV for this value.", "ωB97M-V": 6.67, "PBE0-D3(BJ)": 6.64, "r²SCAN-D4": 7.04, "B2GP-PLYP-D3(BJ)": 7.58, "CCSD(T)": 7.07}, {"member": "Ni(CO) (L = CO, carbonyl)", "note": "ωB97M-V is 0.53 eV from CCSD(T) for this value, so the main value is unsure. CCSD(T) is unsure, since its triples move it by 0.93 eV for this value. Its own record has more doubts.", "ωB97M-V": 7.5, "PBE0-D3(BJ)": 7.6, "r²SCAN-D4": 8.11, "B2GP-PLYP-D3(BJ)": 8.94, "CCSD(T)": 8.03}, {"member": "Ni(N2) (L = N2, dinitrogen)", "note": "ωB97M-V is 0.55 eV from CCSD(T) for this value, so the main value is unsure. CCSD(T) is unsure, since its triples move it by 1.00 eV for this value.", "ωB97M-V": 6.91, "PBE0-D3(BJ)": 7.05, "r²SCAN-D4": 7.67, "B2GP-PLYP-D3(BJ)": 8.15, "CCSD(T)": 7.45}, {"member": "Ni(CNMe) (L = CNMe, methyl isocyanide)", "note": "ωB97M-V is 0.55 eV from CCSD(T) for this value, so the main value is unsure. CCSD(T) is unsure, since its triples move it by 0.95 eV for this value. Its own record has more doubts.", "ωB97M-V": 5.97, "PBE0-D3(BJ)": 6.06, "r²SCAN-D4": 6.61, "B2GP-PLYP-D3(BJ)": 7.27, "CCSD(T)": 6.53}, {"member": "Ni(PF3) (L = PF3, trifluorophosphine)", "note": "ωB97M-V is 0.52 eV from CCSD(T) for this value, so the main value is unsure. CCSD(T) is unsure, since its triples move it by 0.81 eV for this value. Its own record has more doubts.", "ωB97M-V": 7.67, "PBE0-D3(BJ)": 7.68, "r²SCAN-D4": 8.09, "B2GP-PLYP-D3(BJ)": 8.99, "CCSD(T)": 8.19}, {"member": "Ni(PH3) (L = PH3, phosphine)", "note": "ωB97M-V is 0.56 eV from CCSD(T) for this value, so the main value is unsure. CCSD(T) is unsure, since its triples move it by 0.88 eV for this value. Its own record has more doubts.", "ωB97M-V": 6.11, "PBE0-D3(BJ)": 6.17, "r²SCAN-D4": 6.67, "B2GP-PLYP-D3(BJ)": 7.37, "CCSD(T)": 6.67}, {"member": "Ni(PMe3) (L = PMe3, trimethylphosphine)", "note": "ωB97M-V is 0.62 eV from CCSD(T) for this value, so the main value is unsure. CCSD(T) is unsure, since its triples move it by 0.86 eV for this value. Its own record has more doubts.", "ωB97M-V": 5.39, "PBE0-D3(BJ)": 5.41, "r²SCAN-D4": 5.92, "B2GP-PLYP-D3(BJ)": 6.59, "CCSD(T)": 6.01}, {"member": "Ni(NH3) (L = NH3, ammine)", "note": "The methods disagree on the spin of Ni(NH3): the triplet is lower in r²SCAN-D4, by up to 0.10 eV. The relaxed Ni(NH3) is taken as the singlet in every method. In ωB97M-V, Ni(NH3) is a mixture of spins (⟨S²⟩ is 0.83, against 0.00 for a pure singlet), and no energy is corrected for that.", "ωB97M-V": 5.64, "PBE0-D3(BJ)": 5.82, "r²SCAN-D4": 6.09, "B2GP-PLYP-D3(BJ)": 5.7, "CCSD(T)": 5.77}], "agreement": {"margin": 0.05, "all methods": {"on_each_member's_sign": {"agree": 8, "disagree": 0}, "on_each_pair's_order": {"agree": 26, "disagree": 1, "too_close_to_tell": 1}}, "PBE0-D3(BJ) against ωB97M-V": {"on_each_member's_sign": {"agree": 8, "disagree": 0}, "on_each_pair's_order": {"agree": 28, "disagree": 0}, "mean_difference": 0.0712, "mean_absolute_difference_as_percent_of_the_mean_size": 1.2, "mean_absolute_difference_in_changes_between_members_as_percent_of_their_mean_size": 8.3}, "r²SCAN-D4 against ωB97M-V": {"on_each_member's_sign": {"agree": 8, "disagree": 0}, "on_each_pair's_order": {"agree": 27, "disagree": 0, "too_close_to_tell": 1}, "mean_difference": 0.542, "mean_absolute_difference_as_percent_of_the_mean_size": 8.4, "mean_absolute_difference_in_changes_between_members_as_percent_of_their_mean_size": 15.2}, "B2GP-PLYP-D3(BJ) against ωB97M-V": {"on_each_member's_sign": {"agree": 8, "disagree": 0}, "on_each_pair's_order": {"agree": 26, "disagree": 1, "too_close_to_tell": 1}, "mean_difference": 1.09, "mean_absolute_difference_as_percent_of_the_mean_size": 16.8, "mean_absolute_difference_in_changes_between_members_as_percent_of_their_mean_size": 42.0}, "CCSD(T) against ωB97M-V": {"on_each_member's_sign": {"agree": 8, "disagree": 0}, "on_each_pair's_order": {"agree": 27, "disagree": 1}, "mean_difference": 0.482, "mean_absolute_difference_as_percent_of_the_mean_size": 7.4, "mean_absolute_difference_in_changes_between_members_as_percent_of_their_mean_size": 15.2}}}, {"quantity": "the adiabatic ionisation energy, in eV", "methods_and_checks": ["Single points in PySCF, in a triple-zeta basis with diffuse functions (quadruple zeta for CCSD(T)), on ωB97X-D3(BJ) structures, with a shared spin–orbit shift and, unless the value is vertical, zero-point energy. A member may never have been made. Each ion has the lowest form that any start reached. Other isomers weren't searched for, and may lie lower. The check that follows covers only the members that are marked as within it. On 23 measured adiabatic ionisation energies of transition metals' compounds (small oxides, carbonyls, Cp compounds and three monofluorides), ωB97M-V is off by a mean of 0.22 eV (2.9%), which passes the limit of 5% that was set beforehand, as do its trends."], "members": [{"member": "Ni(C2H4) (L = C2H4, ethylene)", "note": "ωB97M-V is 0.55 eV from CCSD(T) for this value, so the main value is unsure. CCSD(T) is unsure, since its triples move it by 0.73 eV for this value.", "ωB97M-V": 6.42, "PBE0-D3(BJ)": 6.49, "r²SCAN-D4": 7.04, "B2GP-PLYP-D3(BJ)": 7.41, "CCSD(T)": 6.97}, {"member": "Ni(CO) (L = CO, carbonyl)", "note": "It's within the check. ωB97M-V is 0.69 eV from CCSD(T) for this value, so the main value is unsure. CCSD(T) is unsure, since its triples move it by 1.11 eV for this value. Its own record has more doubts.", "ωB97M-V": 7.11, "PBE0-D3(BJ)": 7.32, "r²SCAN-D4": 8.04, "B2GP-PLYP-D3(BJ)": 8.67, "CCSD(T)": 7.8}, {"member": "Ni(N2) (L = N2, dinitrogen)", "note": "ωB97M-V is 0.69 eV from CCSD(T) for this value, so the main value is unsure. CCSD(T) is unsure, since its triples move it by 1.14 eV for this value.", "ωB97M-V": 6.62, "PBE0-D3(BJ)": 6.88, "r²SCAN-D4": 7.69, "B2GP-PLYP-D3(BJ)": 7.95, "CCSD(T)": 7.31}, {"member": "Ni(CNMe) (L = CNMe, methyl isocyanide)", "note": "ωB97M-V is 0.68 eV from CCSD(T) for this value, so the main value is unsure. CCSD(T) is unsure, since its triples move it by 1.08 eV for this value.", "ωB97M-V": 5.7, "PBE0-D3(BJ)": 5.89, "r²SCAN-D4": 6.6, "B2GP-PLYP-D3(BJ)": 7.09, "CCSD(T)": 6.38}, {"member": "Ni(PF3) (L = PF3, trifluorophosphine)", "note": "ωB97M-V is 0.61 eV from CCSD(T) for this value, so the main value is unsure. CCSD(T) is unsure, since its triples move it by 0.96 eV for this value. Its own record has more doubts.", "ωB97M-V": 7.02, "PBE0-D3(BJ)": 7.06, "r²SCAN-D4": 7.68, "B2GP-PLYP-D3(BJ)": 8.35, "CCSD(T)": 7.63}, {"member": "Ni(PH3) (L = PH3, phosphine)", "note": "ωB97M-V is 0.61 eV from CCSD(T) for this value, so the main value is unsure. CCSD(T) is unsure, since its triples move it by 0.99 eV for this value.", "ωB97M-V": 5.92, "PBE0-D3(BJ)": 5.99, "r²SCAN-D4": 6.63, "B2GP-PLYP-D3(BJ)": 7.22, "CCSD(T)": 6.53}, {"member": "Ni(PMe3) (L = PMe3, trimethylphosphine)", "note": "ωB97M-V is 0.68 eV from CCSD(T) for this value, so the main value is unsure. CCSD(T) is unsure, since its triples move it by 0.96 eV for this value. Its own record has more doubts.", "ωB97M-V": 5.24, "PBE0-D3(BJ)": 5.25, "r²SCAN-D4": 5.87, "B2GP-PLYP-D3(BJ)": 6.5, "CCSD(T)": 5.92}, {"member": "Ni(NH3) (L = NH3, ammine)", "note": "The methods disagree on the spin of Ni(NH3): the triplet is lower in r²SCAN-D4, by up to 0.10 eV. The relaxed Ni(NH3) is taken as the singlet in every method. In ωB97M-V, Ni(NH3) is a mixture of spins (⟨S²⟩ is 0.83, against 0.00 for a pure singlet), and no energy is corrected for that.", "ωB97M-V": 5.64, "PBE0-D3(BJ)": 5.83, "r²SCAN-D4": 6.08, "B2GP-PLYP-D3(BJ)": 5.71, "CCSD(T)": 5.76}], "agreement": {"margin": 0.05, "all methods": {"on_each_member's_sign": {"agree": 8, "disagree": 0}, "on_each_pair's_order": {"agree": 25, "disagree": 1, "too_close_to_tell": 2}}, "PBE0-D3(BJ) against ωB97M-V": {"on_each_member's_sign": {"agree": 8, "disagree": 0}, "on_each_pair's_order": {"agree": 28, "disagree": 0}, "mean_difference": 0.13, "mean_absolute_difference_as_percent_of_the_mean_size": 2.1, "mean_absolute_difference_in_changes_between_members_as_percent_of_their_mean_size": 13.2}, "r²SCAN-D4 against ωB97M-V": {"on_each_member's_sign": {"agree": 8, "disagree": 0}, "on_each_pair's_order": {"agree": 26, "disagree": 0, "too_close_to_tell": 2}, "mean_difference": 0.745, "mean_absolute_difference_as_percent_of_the_mean_size": 12.0, "mean_absolute_difference_in_changes_between_members_as_percent_of_their_mean_size": 29.3}, "B2GP-PLYP-D3(BJ) against ωB97M-V": {"on_each_member's_sign": {"agree": 8, "disagree": 0}, "on_each_pair's_order": {"agree": 27, "disagree": 1}, "mean_difference": 1.15, "mean_absolute_difference_as_percent_of_the_mean_size": 18.6, "mean_absolute_difference_in_changes_between_members_as_percent_of_their_mean_size": 54.5}, "CCSD(T) against ωB97M-V": {"on_each_member's_sign": {"agree": 8, "disagree": 0}, "on_each_pair's_order": {"agree": 27, "disagree": 1}, "mean_difference": 0.579, "mean_absolute_difference_as_percent_of_the_mean_size": 9.3, "mean_absolute_difference_in_changes_between_members_as_percent_of_their_mean_size": 21.4}}}, {"quantity": "the adiabatic electron affinity, in eV"}, {"quantity": "the peak of the total cross section for ionisation by electrons, in Å²", "methods_and_checks": ["The binary-encounter-Bethe (BEB) model, on PySCF's Hartree–Fock orbitals with its threshold moved to DFT's ionisation energy, or on G₀W₀'s levels from ωB97X-D3(BJ). Both have core potentials beyond Ne. On 1 measured peak cross section of a transition metal's compound, BEB on Hartree–Fock's levels is off by 0.30 Å² (2.0%), but that is too few to judge."], "members": [{"member": "Ni(C2H4) (L = C2H4, ethylene)", "BEB on Hartree–Fock's levels": 9.56, "BEB on G₀W₀'s levels": 11.7}, {"member": "Ni(CO) (L = CO, carbonyl)", "BEB on Hartree–Fock's levels": 6.68, "BEB on G₀W₀'s levels": 8.5}, {"member": "Ni(N2) (L = N2, dinitrogen)", "BEB on Hartree–Fock's levels": 5.96, "BEB on G₀W₀'s levels": 8.96}, {"member": "Ni(CNMe) (L = CNMe, methyl isocyanide)", "BEB on Hartree–Fock's levels": 9.04, "BEB on G₀W₀'s levels": 13.5}, {"member": "Ni(PF3) (L = PF3, trifluorophosphine)", "BEB on Hartree–Fock's levels": 9.22, "BEB on G₀W₀'s levels": 11.6}, {"member": "Ni(PH3) (L = PH3, phosphine)", "BEB on Hartree–Fock's levels": 9.86, "BEB on G₀W₀'s levels": 11.6}, {"member": "Ni(PMe3) (L = PMe3, trimethylphosphine)", "note": "The triplet of Ni(PMe3) lies too close to its singlet to be sure of its spin.", "BEB on Hartree–Fock's levels": 17.2, "BEB on G₀W₀'s levels": 21.0}, {"member": "Ni(NH3) (L = NH3, ammine)", "note": "The methods disagree on the spin of Ni(NH3): the triplet is lower in r²SCAN-D4, by up to 0.10 eV. The relaxed Ni(NH3) is taken as the singlet in every method. In ωB97M-V, Ni(NH3) is a mixture of spins (⟨S²⟩ is 0.83, against 0.00 for a pure singlet), and no energy is corrected for that.", "BEB on Hartree–Fock's levels": 7.4, "BEB on G₀W₀'s levels": 9.76}], "agreement": {"BEB on G₀W₀'s levels against BEB on Hartree–Fock's levels": {"on_each_member's_sign": {"agree": 8, "disagree": 0}, "on_each_pair's_order": {"agree": 22, "disagree": 5, "too_close_to_tell": 1}, "mean_difference": 2.71, "mean_absolute_difference_as_percent_of_the_mean_size": 29.0, "mean_absolute_difference_in_changes_between_members_as_percent_of_their_mean_size": 31.2}}}, {"quantity": "the mean static electronic polarisability, in Å³", "methods_and_checks": ["ωB97M-V without its VV10 term, in PySCF, with all electrons in x2c-TZVPPall and diffuse functions. The polarisability is the electronic part alone, from the dipole in small static fields. The check that follows covers only the members that are marked as within it. On 16 measured polarisabilities (of hydrides, halides, three metallocenes and OsO4), ωB97M-V is off by a mean of 0.31 Å³ (3.6%), which passes the limit of 6% that was set beforehand, as do its trends."], "members": [{"member": "Ni(C2H4) (L = C2H4, ethylene)", "ωB97M-V": 8.53}, {"member": "Ni(CO) (L = CO, carbonyl)", "ωB97M-V": 6.84}, {"member": "Ni(N2) (L = N2, dinitrogen)", "ωB97M-V": 7.69}, {"member": "Ni(CNMe) (L = CNMe, methyl isocyanide)", "ωB97M-V": 11.7}, {"member": "Ni(PF3) (L = PF3, trifluorophosphine)", "ωB97M-V": 8.01}, {"member": "Ni(PH3) (L = PH3, phosphine)", "ωB97M-V": 9.97}, {"member": "Ni(PMe3) (L = PMe3, trimethylphosphine)", "note": "The triplet of Ni(PMe3) lies too close to its singlet to be sure of its spin.", "ωB97M-V": 16.6}, {"member": "Ni(NH3) (L = NH3, ammine)", "note": "The methods disagree on the spin of Ni(NH3): the triplet is lower in r²SCAN-D4, by up to 0.10 eV. The relaxed Ni(NH3) is taken as the singlet in every method. In ωB97M-V, Ni(NH3) is a mixture of spins (⟨S²⟩ is 0.83, against 0.00 for a pure singlet), and no energy is corrected for that.", "ωB97M-V": 14.4}]}]}